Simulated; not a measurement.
{"formula": "Tl3MoCl7", "space_group": "Cm", "property": "refractive index and optical absorption", "method": {"name": "r²SCAN+U+rVV10 by independent particles, moved to HSE06's gap, without excitons, local fields, phonons or spin–orbit coupling", "program": "dft", "known_error": "We have no test on magnets, and in our tests on 54 other crystals with direct gaps over 1.2 eV, it missed the refractive index measured below the gap by 3% on average."}, "notes": ["In a magnet one shift for all transitions is crude, and those within an ion's own shell, which colour many such crystals, are missing. With Tl, spin–orbit coupling could lower the edge by anything from almost nothing to about 1.2 eV, and no value from this spectrum is corrected for that. If p, d or f levels of Tl form a band edge, spin–orbit coupling mixes them, which can brighten a weak or forbidden transition, though not one that parity forbids, and can shrink the spread between polarisations.", "Spin–orbit coupling, which is left out, may change the gap and this spectrum.", "The onsets share the error of HSE06's gap. In our one test on a magnet of a 4d or 5d metal HSE06's gap was about 2 eV wider than the measured one, and in 44 magnetic insulators of 3d metals it missed by 0.7 eV on average.", "The remaining notes are on the crystal's structure and ground state.", "r²SCAN+U+rVV10 can choose the wrong magnetic order, or give one to a crystal that really has none."], "caution": "Some of these results are doubtful; see the notes after them.", "structure": {"cell": {"a": 10.818, "b": 9.017, "c": 8.213, "beta": 124.11}, "sites": [["Tl", "2a", 0, 0, 0], ["Tl", "4b", 0.0084, 0.2956, 0.5444], ["Mo", "2a", 0.5014, 0, 0.0356], ["Cl", "2a", 0.3285, 0, 0.1356], ["Cl", "2a", 0.6796, 0, 0.942], ["Cl", "2a", 0.9721, 0, 0.6279], ["Cl", "4b", 0.1388, 0.3069, 0.2635], ["Cl", "4b", 0.3549, 0.184, 0.7873]], "relaxed_in": "r²SCAN+U+rVV10 (U = 2.7 eV on Mo)", "starting_structure": "a calculated one from the Alexandria database"}, "values": {"refractive_index_at_long_wavelengths": 2.15, "electronic_permittivity": 4.63, "refractive_index_at_589_nm": 2.02, "refractive_index_at_589_nm_by_polarisation": {"along b": 1.69, "at 24° from a": 2.03, "at 58° from c": 2.3}, "birefringence_at_long_wavelengths": 0.297, "birefringence_at_589_nm": 0.613, "abbe_number": null, "onset_of_direct_absorption_at_1_per_μm_eV": 1.31, "onset_above_band_gap_eV": 0.14, "onset_of_direct_absorption_at_10_per_μm_eV": 3.68, "direct_absorption_at_589_nm_per_μm": 3.9, "efficiency_of_an_ideal_solar_cell_0.5_μm_thick_by_direct_absorption_percent": 27.9}, "ground_state": {"method": "r²SCAN+U+rVV10", "program": "dft", "energy_above_hull_meV_per_atom": 81, "magnetic_order": "antiferromagnetic"}, "notes_on_the_results": {"notes": ["Every transition is moved up by 0.47 eV, which makes the least direct gap 1.29 eV, as in HSE06. The band gap in HSE06 is 1.18 eV, and without phonons nothing is absorbed between the two.", "The transition across r²SCAN+U+rVV10's least direct gap is weak: its Kane energy 2|p|²/m is 0.05 eV, as a mean over polarisations. No transition at that point up to 3.0 eV higher has a mean Kane energy of 1 eV.", "Some polarisation reaches 1 per μm at 1.29 eV, and at 1.69 eV all of them do, a spread of 0.41 eV. The first polarisation lies along b and the last nearly perpendicular to the bc plane, 90° apart.", "Up to 8 eV, the mean ε₂, smoothed by 0.1 eV, has peaks of 1.8 at 1.7 eV, 1.1 at 3.2 eV, 1.5 at 3.8 eV and 6.3 at 6.8 eV.", "Light of 589 nm lies above the direct gap, so the index there is the real part of a complex one, which we haven't tested and which can change fast with the wavelength. The mean index rises by 0.1307 from 656 to 486 nm, for an Abbe number of 7.8, which doesn't count, since the crystal absorbs at or near those wavelengths.", "Sunlight (AM1.5G) offers 41.2 mA/cm² above the band gap of 1.18 eV, of which a film 500 nm thick on a mirror, with no reflection at its front, absorbs 34.5 by direct transitions. With only the radiative loss of a perfect absorber with that gap, a film's efficiency would be 27.9%.", "The remaining notes are on the crystal's structure and ground state.", "The crystal's relaxation moved far from the starting structure.", "The gap in r²SCAN+U+rVV10 may be too narrow, but a U on Mo or W can also open a gap in a crystal that is really a metal."]}, "run_times": {"this_property": ["HSE06 single point with band energies (22 atoms, 16 k-points, bands at 6 k-points, spin-polarised): 2.5 min on 32 vCPUs (Intel Xeon).", "r²SCAN+U+rVV10 single point with independent-particle optics (22 atoms, 64 k-points, 228 bands, k·p interpolation between the k-points, spin-polarised): 3.5 min on 16 vCPUs (Intel Xeon).", "r²SCAN+U+rVV10 single point with independent-particle optics (22 atoms, 64 k-points, 1 k-point for the optics, 45 empty bands, spin-polarised): 2.0 min on 16 vCPUs (Intel Xeon).", "Together these used 2.8 vCPU-hours."]}}